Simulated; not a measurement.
{"formula": "Cs3Cr2I9", "space_group": "R-3c", "property": "orbital make-up of the electronic states", "method": {"name": "r²SCAN+U+rVV10 (U = 1 eV on Cr), with Löwdin's projections of the states", "program": "our DFT code", "known_error": "In our tests on eleven compounds of Cr to Ni, VASP's U, which acts on other orbitals than our DFT code's, gave the d states 1 to 9 points more of the valence edge, in one made the lowest empty state another band's, and moved the d states' centre up by up to 0.4 eV and the anion's p down by up to 0.6 in the five where those were compared, while another choice of orbitals often changes a share by 10 to 60% of itself."}, "notes": ["Our DFT code projects the states on free atoms' orbitals, made orthogonal by Löwdin's method, and our own script averages over energy, so counts and shares are approximate.", "A shell's centre is the mean energy of the middle 80% of its filled states, over all its element's atoms, and its marks are the means around their 10% and 90% points. Its count includes its share of the bonds, so a formally empty shell has one too.", "Energies are from the valence-band top, and states are counted down to −17 eV. A shell may have gaps between its marks, so its centre is a mean and needn't be a level. Weight in a distant band can pull a mark far out, and the centre too.", "The U lowers the filled states of the shell that it acts on and raises the empty ones, so these figures depend on its size.", "The shares of the highest filled and the lowest empty state are means over any states that are degenerate with them. Those within 0.3 eV can differ, since a flatter band nearby can outweigh that state.", "The rest of the states lies in shells that aren't named, such as most elements' outer s, or in no orbital, as between the atoms. Most metals' empty p shells aren't projected on, so their neighbours' counts and shares take in part of that weight.", "The empty d shell of Cs isn't projected on, so the other atoms' shares take in part of that weight.", "These states are calculated without spin–orbit coupling, which would split Cs 5p and I 5p.", "The remaining notes are on the crystal's structure and ground state.", "A real form can lie above another if it is made at high pressure or temperature. DFT can also misrank two forms, as r²SCAN puts rutile above anatase, and hcp Co above bcc.", "In our tests on five chlorides and bromides, the gap in r²SCAN with a U was up to 1.5 eV too narrow.", "With spin–orbit coupling a gap in r²SCAN+U+rVV10 is usually too narrow, so it needn't be nearer the real one than the gap without.", "r²SCAN+U+rVV10 can choose the wrong magnetic order, or give one to a crystal that really has none."], "caution": "The crystal's structure or ground state is in some doubt; see the notes after the results.", "values": {"filled_shells": {"Cs 5p": {"electrons_per_atom": 6.0, "centre_eV": -7.57, "lower_mark_eV": -7.6, "upper_mark_eV": -7.5}, "Cr 3d": {"electrons_per_atom": 4.7, "centre_eV": -2.38, "lower_mark_eV": -3.7, "upper_mark_eV": -1.1}, "I 5p": {"electrons_per_atom": 5.4, "centre_eV": -1.61, "lower_mark_eV": -3.3, "upper_mark_eV": -0.3}}, "shares_within_0.3_eV_of_the_valence_band_top_percent": {"I 5p": 97, "Cr 3d": 2, "the rest": 1}, "shares_within_0.3_eV_of_the_conduction_band_bottom_percent": {"Cr 3d": 48, "I 5p": 47, "the rest": 5}, "shares_of_the_highest_filled_state_percent": {"I 5p": 100}, "shares_of_the_lowest_empty_state_percent": {"Cr 3d": 49, "I 5p": 46, "the rest": 5}}, "structure": {"cell": {"a": 13.792, "c": 20.461}, "sites": [["Cs", "18e", 0.3392, 0, 0.25], ["Cr", "12c", 0, 0, 0.1628], ["I", "18e", 0.8428, 0, 0.25], ["I", "36f", -0.0017, 0.1649, 0.0921]], "relaxed_in": "r²SCAN+U+rVV10 (U = 1 eV on Cr)", "starting_structure": "a measured one from the Crystallography Open Database"}, "ground_state": {"method": "r²SCAN+U+rVV10", "program": "our DFT code", "energy_above_hull_meV_per_atom": 16, "magnetic_order": "antiferromagnetic"}, "notes_on_the_results": {"notes": ["The highest energy at which Cs 5p holds most of the states is −7.48 eV, and the next band begins 3.00 eV above that.", "The remaining notes are on the crystal's structure and ground state.", "Its volume ends 6% smaller than in the measured structure from which it began, which is beyond the usual error.", "The crystal lies 16 meV per atom above another structure of this formula, a measured one (COD 1530275) in space group P6_3/mmc.", "The ground state's band edges weren't searched for again with spin–orbit coupling, so its gap with that may be too wide."]}, "run_times": {"this_property": ["Our DFT code, r²SCAN+U+rVV10 single point with density of states (28 atoms, 3×3×3 k-mesh, 6×6×6 k-mesh for the density of states, spin-polarised): 10 min on 16 vCPUs (Intel Xeon)."]}}